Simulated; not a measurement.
{"stack_from_the_bottom_up": "Ir(111) | Pd3Si-terminated Pd2Si(0001)", "subject": "The electrical resistance and the adhesion of a clean, sharp join of two conductors, as at the floor of a via in a chip's wiring.", "series": ["Sharp joins with Ir(111) (what changes is the other conductor, and with it the match of the lattices)", "Sharp joins with Pd3Si-terminated Pd2Si(0001) (what changes is the other conductor, and with it the match of the lattices)"], "method": {"structure": "Plane-wave PAW r²SCAN in our DFT code, at 0 K, with a smooth cutoff centred on 570 eV and no spin–orbit coupling. The slab has 176 atoms and 106 Å², with vacuum beyond it and a dipole correction. Its crystals share one plane lattice, at which each bulk was relaxed along the normal. Each lead's outer planes keep that bulk's spacing, and the upper ones move as one block. The rest was relaxed with 8 k-points in the plane and 0.2 eV of Gaussian smearing, without spin.", "search": "The learned potentials PET-MAD-XS and PET-MAD proposed forms, in 540 relaxations and short anneals. Those varied each crystal's translation and twin, and the number of each lead's atoms at its face (by whole formula units), which come from or go to its bulk. 2 of 2 independent searches ended within 0.01 J/m² of PET-MAD's lowest. r²SCAN relaxed 7 forms, and the lowest that kept both leads' crystals whole is given. The faces, their terminations and orientation, and the repeat were chosen, and not searched. The interfaces were kept sharp, so mixing and reaction weren't tried.", "resistance": "Landauer transmission at zero bias between two semi-infinite perfect crystals, from plane-wave PAW DFT in our DFT code, in r²SCAN, PBEsol, LAK (the meta-GGA of Lebeda, Aschebrock and Kümmel) and PBEsol+SOC (with spin–orbit coupling), all on one structure. The junction's potential comes from a slab of 325 atoms, with about 15 Å or more of each crystal, k-points that span 38 Å or more, a Gaussian smearing of 0.1 eV and no search for lower electronic states. Each crystal's potential comes from a bulk run of its own. The plane waves fade out smoothly around 570 eV in r²SCAN, 360 eV in PBEsol, 570 eV in LAK and 360 eV in PBEsol+SOC. The conductance per area, G, is averaged over the electrons' energies at 300 K, with the atoms at rest, and is summed over 52 inequivalent k-points in r²SCAN, on a fixed mesh of 10×10. With G₁ and G₂ the perfect crystals' ballistic conductances, the specific resistance is 1/G − (1/G₁ + 1/G₂)/2, a formula that takes the arriving electrons' directions to be randomised. 1 fΩ m² is 10⁻¹⁵ Ω m².", "adhesion": "The work of adhesion parts two materials. A bare lead is left with a perfect, pure face, for which any atoms come from or go to its bulk. Each half keeps the stack's plane lattice, and was shaken and relaxed by r²SCAN, with no search for reconstructions. The energies are single points with 16 k-points and 0.15 eV of smearing, extrapolated to none, each with a search for lower electronic states, which tries other magnetic orders in r²SCAN only. PBEsol and RPBE use r²SCAN's structures, scaled evenly to their own mean volume of the two leads."}, "checks_and_errors": {"resistance": "This method missed its lab check. On sharp joins of 27 pairs of elemental metals, the main method differed from the resistances measured in cold, mostly sputtered multilayers by a factor of 1.8 on average, with 16 too high, and several off by over threefold. A magnet counted by a quarter of the sum of its two spins' resistances. Without the 4 pairs that mix most in those samples the mean factor was 1.6. Where two pairs' measurements differ by over 75%, it ordered them rightly 83% of the time. Through a layer of h-BN it was many orders of magnitude under the one measurement, whose transferred sheet may not have been in clean contact. We found no usable measurement for a conducting liner, a residue or a compound's join. As a second code, SIESTA with TBtrans repeated 88 of our smaller junctions in PBEsol, on the same structures and by the same formula. Of those, 53 had a liner or residue, and 81 were drawn at random. It gave no result on 2 more. It hadn't finished 2 more. Our DFT code's whole resistance differed from SIESTA's by a median 1.9%, and by at most 17%.", "adhesion": "Works of adhesion missed our lab check, on 12 similar pairs, nearly all with Cu. Clean cells at 0 K differed from the measurements, most of which were made hot, by 99% of their size on average (10 too high).", "our_tests_of_these_stacks": "In 12 stacks, longer leads with refined k-points moved the resistance by under 4%, but by 9% through graphene. In eight, denser k-points moved the work by under 1%. Relaxing 4 Å more of each lead moved the work by up to 3%, and the resistance by up to 4% in six joins and by 5, 9 and 21% through three crystalline films. In 12 joins drawn at random, a search of twice the effort from another seed found a form over 0.01 J/m² lower once, by 0.02 J/m². Another orientation can change both values far more. ", "limits": "A real join is often rough, mixed or contaminated. A small repeat has no widely spaced misfit dislocations, and fixes the crystals' orientation and strain."}, "layers_in_r²SCAN": {"lower Ir": {"crystal": "fcc", "surface_cells": 16, "principal_strains_in_the_plane_percent": [1.5, 1.5], "strain_along_the_normal_percent": -0.8}, "upper Pd2Si": {"crystal": "Fe2P type", "surface_cells": 3, "principal_strains_in_the_plane_percent": [-1.5, -1.5], "strain_along_the_normal_percent": 2.5, "least_angle_between_its_closest_rows_and_those_of_the_crystal_below_deg": 21}, "atoms_added_to_the_lower_and_the_upper_lead's_perfect_face": [0, 3]}, "resistance": {"by_method": {"r²SCAN": {"specific_resistance_fOhm_m2": 2.59, "conductance_per_fOhm_m2": 0.2572, "perfect_crystal's_ballistic_conductance_per_fOhm_m2": {"lower Ir": 1.84, "upper Pd2Si": 0.485}, "percent_of_channels_reflected": {"lower Ir": 86.0, "upper Pd2Si": 47.0}, "percent_that_must_reflect_for_want_of_a_channel_at_the_same_wavevector_of_this_cell": {"lower Ir": 74.0, "upper Pd2Si": 0.0}, "change_in_the_resistance_on_every_other_k_point_percent": 0.0}, "PBEsol": {"specific_resistance_fOhm_m2": 2.65, "conductance_per_fOhm_m2": 0.2523, "perfect_crystal's_ballistic_conductance_per_fOhm_m2": {"lower Ir": 1.86, "upper Pd2Si": 0.48}, "percent_of_channels_reflected": {"lower Ir": 86.5, "upper Pd2Si": 47.4}, "percent_that_must_reflect_for_want_of_a_channel_at_the_same_wavevector_of_this_cell": {"lower Ir": 74.0, "upper Pd2Si": 0.0}, "change_in_the_resistance_on_every_other_k_point_percent": 0.7}, "LAK": {"specific_resistance_fOhm_m2": 2.54, "conductance_per_fOhm_m2": 0.2604, "perfect_crystal's_ballistic_conductance_per_fOhm_m2": {"lower Ir": 1.81, "upper Pd2Si": 0.489}, "percent_of_channels_reflected": {"lower Ir": 85.6, "upper Pd2Si": 46.8}, "percent_that_must_reflect_for_want_of_a_channel_at_the_same_wavevector_of_this_cell": {"lower Ir": 73.0, "upper Pd2Si": 1.0}, "change_in_the_resistance_on_every_other_k_point_percent": -0.7}, "PBEsol+SOC": {"specific_resistance_fOhm_m2": 2.67, "conductance_per_fOhm_m2": 0.2497, "perfect_crystal's_ballistic_conductance_per_fOhm_m2": {"lower Ir": 1.77, "upper Pd2Si": 0.473}, "percent_of_channels_reflected": {"lower Ir": 85.9, "upper Pd2Si": 47.2}, "percent_that_must_reflect_for_want_of_a_channel_at_the_same_wavevector_of_this_cell": {"lower Ir": 73.0, "upper Pd2Si": 0.0}, "change_in_the_resistance_on_every_other_k_point_percent": 0.2}}, "range_across_methods_as_percent_of_their_mean": 4.8, "what_it_adds_to_a_via_of_10_by_10_nm_in_r²SCAN_ohm": 25.9, "specific_resistance_if_the_join_scattered_every_electron_at_random_from_r²SCAN's_leads_fOhm_m2": 1.3}, "adhesion": {"lower Ir | upper Pd2Si": {"work_of_adhesion_J_m2": {"r²SCAN": 3.18, "PBEsol": 3.45, "RPBE": 2.47}, "work_functions_of_the_parted_faces_in_r²SCAN_eV": {"lower half": 5.53, "upper half": 4.62}}}, "other_low_forms": [{"r²SCAN_energy_over_the_given_form_J_m2": 0.029, "atoms_added_to_the_lower_and_the_upper_lead's_perfect_face": [0, 6], "r²SCAN_specific_resistance_fOhm_m2": 2.38}], "with_copper_for_comparison": {"Cu(111) | Ir(111)": {"specific_resistance_fOhm_m2": {"r²SCAN": 0.486, "PBEsol": 0.488, "LAK": 0.503, "PBEsol+SOC": 0.496}, "work_of_adhesion_J_m2": {"r²SCAN": 3.39, "PBEsol": 3.57, "RPBE": 2.62}}, "Cu(111) | Pd3Si-terminated Pd2Si(0001)": {"specific_resistance_fOhm_m2": {"r²SCAN": 2.01, "PBEsol": 2.02, "LAK": 2.01}, "work_of_adhesion_J_m2": {"r²SCAN": 2.41, "PBEsol": 2.61, "RPBE": 1.68}}}, "bonds_and_charges_in_r²SCAN": {"lower Ir | upper Pd2Si": {"spacing_of_the_two_first_layers_A": 2.22, "their_ranges_of_heights_A": [0.24, 0.69], "pairs_of_the_two_materials": {"Ir-Si": {"shortest_A": 2.27, "within_3.02_A": {"per_nm2": 11.4, "mean_A": 2.48}}, "Ir-Pd": {"shortest_A": 2.65, "within_3.36_A": {"per_nm2": 31.3, "mean_A": 2.86}}}, "atoms_at_the_interface": {"lower Ir": {"Ir": {"atoms": 16, "mean_bader_charge_e": -0.22}}, "upper Pd2Si": {"Si": {"atoms": 4, "mean_bader_charge_e": 1.21}, "Pd": {"atoms": 11, "mean_bader_charge_e": -0.23}}}}, "the leads' deeper relaxed planes": {"lower Ir": {"Ir": {"atoms": 32, "mean_bader_charge_e": 0.01}}, "upper Pd2Si": {"Si": {"atoms": 15, "mean_bader_charge_e": 0.86}, "Pd": {"atoms": 27, "mean_bader_charge_e": -0.45}}}, "net_bader_charge_e_per_nm2": {"lower Ir": -3.0, "upper Pd2Si": 3.0}}, "structure": {"about": "The relaxed slab. Its first 32 atoms and its next 39 are perfect crystal, which the lower and the upper lead continue.", "cell_A": [[11.0422, 0.0, 0.0], [-5.5211, 9.5628, 0.0], [0.0, 0.0, 36.0]], "atoms_A": [["Ir", 5.521, 3.188, 8.703], ["Ir", 4.141, 5.578, 8.703], ["Ir", 2.761, 7.969, 8.703], ["Ir", 6.901, 0.797, 8.703], ["Ir", 8.282, 3.188, 8.703], ["Ir", 6.901, 5.578, 8.703], ["Ir", 5.521, 7.969, 8.703], ["Ir", 9.662, 0.797, 8.703], ["Ir", 0.0, 3.188, 8.703], ["Ir", -1.38, 5.578, 8.703], ["Ir", -2.761, 7.969, 8.703], ["Ir", 1.38, 0.797, 8.703], ["Ir", 2.761, 3.188, 8.703], ["Ir", 1.38, 5.578, 8.703], ["Ir", 0.0, 7.969, 8.703], ["Ir", 4.141, 0.797, 8.703], ["Ir", 4.141, 3.985, 6.5], ["Ir", 2.761, 6.375, 6.5], ["Ir", 1.38, 8.766, 6.5], ["Ir", 5.521, 1.594, 6.5], ["Ir", 6.901, 3.985, 6.5], ["Ir", 5.521, 6.375, 6.5], ["Ir", 4.141, 8.766, 6.5], ["Ir", 8.282, 1.594, 6.5], ["Ir", -1.38, 3.985, 6.5], ["Ir", -2.761, 6.375, 6.5], ["Ir", -4.141, 8.766, 6.5], ["Ir", 0.0, 1.594, 6.5], ["Ir", 1.38, 3.985, 6.5], ["Ir", 0.0, 6.375, 6.5], ["Ir", -1.38, 8.766, 6.5], ["Ir", 2.761, 1.594, 6.5], ["Si", -0.664, 4.527, 24.974], ["Si", 4.857, 7.714, 24.974], ["Si", 4.857, 1.339, 24.974], ["Pd", -0.664, 7.044, 24.974], ["Pd", 10.378, 0.669, 24.974], ["Pd", 4.857, 3.857, 24.974], ["Pd", 2.677, 6.455, 24.974], ["Pd", 2.677, 0.08, 24.974], ["Pd", 8.198, 3.268, 24.974], ["Pd", 7.038, 6.455, 24.974], ["Pd", 7.038, 0.08, 24.974], ["Pd", 1.517, 3.268, 24.974], ["Si", 1.176, 7.714, 26.768], ["Si", 1.176, 1.339, 26.768], ["Si", 6.698, 4.527, 26.768], ["Si", -2.504, 7.714, 26.768], ["Si", 8.538, 1.339, 26.768], ["Si", 3.017, 4.527, 26.768], ["Pd", -0.664, 9.225, 26.768], ["Pd", -0.664, 2.849, 26.768], ["Pd", 4.857, 6.037, 26.768], ["Pd", 0.789, 5.365, 26.768], ["Pd", -4.733, 8.553, 26.768], ["Pd", 6.31, 2.178, 26.768], ["Pd", -2.116, 5.365, 26.768], ["Pd", 3.405, 8.553, 26.768], ["Pd", 3.405, 2.178, 26.768], ["Si", -0.664, 4.527, 28.562], ["Si", 4.857, 7.714, 28.562], ["Si", 4.857, 1.339, 28.562], ["Pd", -0.664, 7.044, 28.562], ["Pd", 10.378, 0.669, 28.562], ["Pd", 4.857, 3.857, 28.562], ["Pd", 2.677, 6.455, 28.562], ["Pd", 2.677, 0.08, 28.562], ["Pd", 8.198, 3.268, 28.562], ["Pd", 7.038, 6.455, 28.562], ["Pd", 7.038, 0.08, 28.562], ["Pd", 1.517, 3.268, 28.562], ["Ir", 9.636, 0.85, 15.262], ["Ir", 8.254, 3.177, 15.242], ["Ir", 6.944, 5.554, 15.268], ["Ir", 5.517, 7.971, 15.469], ["Ir", 1.409, 0.802, 15.284], ["Ir", 0.026, 3.148, 15.282], ["Ir", -1.391, 5.602, 15.296], ["Ir", -2.728, 7.994, 15.291], ["Ir", 4.111, 0.78, 15.341], ["Ir", 2.749, 3.159, 15.261], ["Ir", 1.413, 5.569, 15.226], ["Ir", -0.019, 7.975, 15.237], ["Ir", 6.882, 0.812, 15.292], ["Ir", 5.534, 3.17, 15.294], ["Ir", 4.048, 5.506, 15.23], ["Ir", 2.668, 7.933, 15.247], ["Ir", 8.271, 1.596, 13.087], ["Ir", 6.896, 3.989, 13.093], ["Ir", 5.52, 6.387, 13.11], ["Ir", 4.149, 8.759, 13.112], ["Ir", 0.011, 1.582, 13.096], ["Ir", -1.377, 3.989, 13.107], ["Ir", -2.766, 6.402, 13.094], ["Ir", -4.147, 8.763, 13.134], ["Ir", 2.757, 1.585, 13.101], ["Ir", 1.379, 3.969, 13.087], ["Ir", -0.008, 6.376, 13.086], ["Ir", -1.384, 8.768, 13.095], ["Ir", 5.511, 1.589, 13.091], ["Ir", 4.141, 3.956, 13.075], ["Ir", 2.788, 6.4, 13.028], ["Ir", 1.364, 8.775, 13.073], ["Ir", 6.9, 2.392, 10.881], ["Ir", 5.526, 4.785, 10.892], ["Ir", 4.155, 7.182, 10.882], ["Ir", 8.286, 0.006, 10.888], ["Ir", -1.381, 2.39, 10.889], ["Ir", -2.759, 4.784, 10.89], ["Ir", -4.14, 7.177, 10.896], ["Ir", 0.003, 0.004, 10.896], ["Ir", 1.382, 2.385, 10.883], ["Ir", -0.002, 4.776, 10.899], ["Ir", -1.38, 7.173, 10.886], ["Ir", 2.766, 0.003, 10.888], ["Ir", 4.143, 2.386, 10.882], ["Ir", 2.763, 4.773, 10.881], ["Ir", 1.374, 7.174, 10.879], ["Ir", 5.52, 0.005, 10.882], ["Si", 0.294, 5.246, 17.17], ["Si", 5.286, 6.094, 17.08], ["Si", 5.412, 1.507, 17.24], ["Pd", -1.001, 7.167, 17.671], ["Pd", 0.01, 0.744, 17.612], ["Pd", 4.164, 3.87, 17.559], ["Pd", 2.729, 6.344, 17.709], ["Pd", 2.783, 0.145, 17.691], ["Pd", 8.303, 1.47, 17.688], ["Pd", -3.733, 7.036, 17.615], ["Pd", 1.276, 8.768, 17.553], ["Pd", 1.455, 3.148, 17.774], ["Si", 1.158, 7.705, 19.677], ["Si", 1.252, 1.34, 19.613], ["Si", 6.704, 4.503, 20.005], ["Si", -2.493, 7.797, 19.599], ["Si", 8.521, 1.34, 20.008], ["Si", 2.971, 4.507, 19.56], ["Pd", -0.635, 9.289, 19.486], ["Pd", -0.653, 2.761, 19.69], ["Pd", 4.939, 5.991, 19.471], ["Pd", 0.728, 5.388, 19.512], ["Pd", -4.737, 8.586, 19.606], ["Pd", 6.3, 2.17, 19.483], ["Pd", -2.189, 5.396, 19.572], ["Pd", 3.417, 8.604, 19.464], ["Pd", 3.437, 2.148, 19.554], ["Si", -0.673, 4.56, 21.321], ["Si", 4.86, 7.702, 21.305], ["Si", 4.846, 1.325, 21.337], ["Pd", -0.698, 7.082, 21.351], ["Pd", 10.415, 0.624, 21.434], ["Pd", 4.756, 3.849, 21.369], ["Pd", 2.717, 6.418, 21.272], ["Pd", 2.715, 0.062, 21.372], ["Pd", 8.207, 3.28, 21.434], ["Pd", 7.059, 6.539, 21.388], ["Pd", 6.983, -0.008, 21.376], ["Pd", 1.577, 3.344, 21.371], ["Si", 1.162, 7.712, 23.249], ["Si", 1.186, 1.335, 23.2], ["Si", 6.688, 4.535, 23.266], ["Si", -2.503, 7.725, 23.222], ["Si", 8.555, 1.32, 23.264], ["Si", 3.004, 4.523, 23.222], ["Pd", -0.664, 9.236, 23.19], ["Pd", -0.645, 2.86, 23.158], ["Pd", 4.852, 6.037, 23.148], ["Pd", 0.781, 5.386, 23.148], ["Pd", -4.737, 8.548, 23.193], ["Pd", 6.312, 2.173, 23.152], ["Pd", -2.114, 5.372, 23.172], ["Pd", 3.394, 8.522, 23.152], ["Pd", 3.407, 2.165, 23.182], ["Pd", -1.486, 3.858, 17.452], ["Si", 3.839, 8.753, 17.092], ["Pd", 6.872, 4.184, 17.688]]}, "run_times": ["r²SCAN relaxation of a bulk crystal, in our DFT code (1 atoms): 6 s on 8 vCPUs (AMD EPYC).", "r²SCAN relaxation of a bulk crystal, in our DFT code (9 atoms): 15 s on 16 vCPUs (AMD EPYC).", "r²SCAN relaxation of the bulk crystals on their common plane lattice, in our DFT code (9 atoms): 35 s on 16 vCPUs (Intel Xeon).", "search for the stack's forms with the learned potentials PET-MAD-XS and PET-MAD, 2 runs (176 atoms): 1,305 to 1,552 s each on 16 vCPUs (AMD EPYC, Intel Xeon).", "r²SCAN relaxation of the stack, in our DFT code, 7 runs (173 to 179 atoms): 42 to 58 s each on one H100.", "r²SCAN single point of a strained bulk crystal, in our DFT code, 2 runs (1 to 9 atoms): 41 to 66 s each on 16 vCPUs (AMD EPYC, Intel Xeon).", "r²SCAN single point, in our DFT code (176 atoms): 6,516 s on 32 vCPUs (Intel Xeon).", "r²SCAN single point, in our DFT code, in which at least one calculation stopped for want of memory: 1,961 s on 32 vCPUs (AMD EPYC 9755).", "r²SCAN single point, in our DFT code, 2 runs (80 to 179 atoms): 108 to 204 s each on one H100.", "r²SCAN relaxation of one of the parted halves, in our DFT code, 2 runs (80 to 93 atoms): 219 to 368 s each on 16 vCPUs (AMD EPYC, Intel Xeon).", "r²SCAN single point, in our DFT code, in which at least one calculation stopped for want of memory: 1,306 s on 16 vCPUs (Intel Xeon).", "PBEsol relaxation of a bulk crystal, in our DFT code (1 atoms): 5 s on 8 vCPUs (AMD EPYC).", "PBEsol relaxation of a bulk crystal, in our DFT code (9 atoms): 55 s on 16 vCPUs (Intel Xeon).", "PBEsol single point, in our DFT code (80 atoms): 1,101 s on 16 vCPUs (AMD EPYC).", "RPBE relaxation of a bulk crystal, in our DFT code (1 atoms): 5 s on 8 vCPUs (AMD EPYC).", "RPBE relaxation of a bulk crystal, in our DFT code (9 atoms): 182 s on 16 vCPUs (Intel Xeon).", "RPBE single point, in our DFT code, 2 runs (80 to 93 atoms): 1,774 to 2,479 s each on 16 vCPUs (Intel Xeon).", "r²SCAN single point, in our DFT code (93 atoms): 2,673 s on 16 vCPUs (Intel Xeon).", "PBEsol single point, in our DFT code, in which at least one calculation stopped for want of memory: 751 s on 16 vCPUs (AMD EPYC).", "PBEsol single point, in our DFT code, 2 runs (93 to 176 atoms): 25 to 63 s each on one H100.", "RPBE single point, in our DFT code (176 atoms): 74 s on one H100.", "PBEsol single point of a strained bulk crystal, in our DFT code (9 atoms): 83 s on 16 vCPUs (Intel Xeon).", "RPBE single point of a strained bulk crystal, in our DFT code (9 atoms): 68 s on 16 vCPUs (Intel Xeon).", "r²SCAN transmission in our DFT code, 2 runs (325 to 328 atoms): 273 to 297 s each on one H100.", "PBEsol transmission in our DFT code (325 atoms): 185 s on one H100.", "LAK transmission in our DFT code (325 atoms): 282 s on one H100.", "PBEsol+SOC transmission in our DFT code (325 atoms): 1,257 s on one H100."]}